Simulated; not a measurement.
{"formula": "CaLa2PdPt2Sn3", "space_group": "Amm2", "property": "Mössbauer parameters", "of": {"nucleus": "119Sn"}, "method": {"name": "r²SCAN", "program": "dft", "known_error": "In our tests its isomer shifts missed 27 measured ones by 0.12 mm/s on average, and its splittings were typically a quarter off, and too large for tin(II)."}, "notes": ["The parameters are for atoms at rest. Velocities are for the γ ray of 23.87 keV. The splitting has the sign of eQVzz, for the excited level's tabulated quadrupole moment Q of −132 mb (Stone, IAEA, INDC(NDS)-0833, 2021). A site's number counts its element's sites in the structure's order.", "The isomer shift is against CaSnO₃ or SnO₂, from the density at the nucleus by a straight line that is fitted to the measured shifts of 27 sites. How well it ranks similar crystals hasn't been tested.", "Spin–orbit coupling is left out, which can move the gradients at and beside Pt and Sn. In our tests it moved some heavy elements' by next to nothing, and Bi's in Bi₂Se₃ by over half."], "values": {"sites": {"Sn1": {"isomer_shift_mm_per_s": 1.86, "quadrupole_splitting_mm_per_s": -1.04, "Vzz_1e21_V_per_m2": 12.4, "asymmetry": 0.28, "Vzz_axis": "along c"}, "Sn2": {"isomer_shift_mm_per_s": 1.85, "quadrupole_splitting_mm_per_s": -0.84, "Vzz_1e21_V_per_m2": 9.46, "asymmetry": 0.66, "Vzz_axis": "at 49° to its shortest bond (to Pd)"}}, "mean_isomer_shift_mm_per_s": 1.85}, "structure": {"cell": {"a": 4.194, "b": 13.211, "c": 7.578}, "sites": [["Ca", "2a", 0, 0, 0], ["La", "4d", 0, 0.2088, 0.3793], ["Pd", "2a", 0, 0, 0.5893], ["Pt", "4e", 0.5, 0.1685, 0.0931], ["Sn", "2b", 0.5, 0, 0.3332], ["Sn", "4e", 0.5, 0.121, 0.7185]], "relaxed_in": "r²SCAN", "starting_structure": "a calculated one from the Open Quantum Materials Database"}, "ground_state": {"method": "r²SCAN", "program": "dft", "energy_above_hull_meV_per_atom": 7, "magnetic_order": "none"}, "notes_on_the_results": {"notes": ["By Löwdin's projections, Sn1's valence shell holds 1.41 s and 2.89 p electrons, of which the p orbital along the axis of Vzz holds 0.87 electrons, and the two across it 1.01 each on average; Sn2's valence shell holds 1.39 s and 2.89 p electrons, of which the p orbital along the axis of Vzz holds 0.85 electrons, and the two across it 1.02 each on average. These counts move charge from anions to cations, so they compare only between sites with like neighbours, and to about 0.03 electron. In our tests an imbalance of under 0.2 electron followed the gradient poorly. In a few test crystals an s electron was worth about +3.6 mm/s of shift, and a p electron −0.4."]}, "run_times": {"this_property": ["r²SCAN single point with electric field gradients, 2 runs (9 atoms): 27 s (960 k-points) and 40 s (1,920 k-points) on 16 vCPUs (AMD EPYC).", "r²SCAN single point (9 atoms, 480 k-points): 73 s on 4 vCPUs (AMD EPYC).", "Together these used 23 vCPU-minutes."]}}